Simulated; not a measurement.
{"formula": "SrBi2O4", "space_group": "R-3m", "property": "one free layer's structure and bands, and the energy to peel it off the crystal", "method": {"name": "r²SCAN+rVV10, with HSE06 for the gap that is marked so", "program": "dft", "known_error": "In our tests its exfoliation energies lay within the wide scatter of measurements for three crystals and 35% under the one measurement for a fourth, the gaps of 11 monolayers were on average a fifth narrower than tunnelling spectra give on a substrate (which itself narrows them), and the ionisation energies of three dichalcogenides were within 0.15 eV of the usual values on a substrate, so that with the narrow gaps their affinities came out 0.4 to 0.6 eV too large, while wide-gap BN's ionisation energy was 1.5 eV too small. Those tests were all without HSE06."}, "notes": ["The layer's other figures leave out spin–orbit coupling.", "The layer was relaxed with about 14 Å of vacuum between its images, keeping its symmetry, and wasn't tested for distortions or unstable vibrations. Its cell is converged to about 0.3% by its stress, with any steps made between relaxations in fixed cells.", "The space group and the ground state are the bulk crystal's, as are the sizes of the errors in the later notes, though their warnings about the method hold for the layer too.", "The remaining notes are on the crystal's structure and ground state.", "Without spin–orbit coupling, a wide gap in r²SCAN+rVV10 of an oxide of Bi is typically within about 10% of the measured edge of absorption."], "caution": "Some of these results are doubtful; see the notes after them.", "structure": {"free_layer": {"layer_group_in_its_standard_setting": "p-3m1", "cell": {"a": 3.958, "b": 3.958, "gamma": 120.0}, "columns": ["element", "x", "y", "height_Å"], "atoms": [["Sr", 0.0, 0.0, 0.0], ["Bi", 0.3333, 0.6667, -3.114], ["Bi", 0.6667, 0.3333, 3.114], ["O", 0.0, 0.0, -3.043], ["O", 0.3333, 0.6667, -1.111], ["O", 0.6667, 0.3333, 1.111], ["O", 0.0, 0.0, 3.043]], "relaxed_in": "r²SCAN+rVV10"}, "bulk_crystal": {"cell": {"a": 3.966, "c": 29.43}, "sites": [["Sr", "3a", 0, 0, 0], ["Bi", "6c", 0, 0, 0.2275], ["O", "6c", 0, 0, 0.1041], ["O", "6c", 0, 0, 0.2957]], "relaxed_in": "r²SCAN+rVV10", "starting_structure": "a calculated one from the Alexandria database"}}, "values": {"exfoliation_energy_meV_per_Å2": 18.3, "exfoliation_energy_meV_per_atom": 36, "exfoliation_energy_from_a_better_stacking_meV_per_Å2": 19.7, "layer_band_gap_eV": 3.29, "layer_gap_is_direct": false, "layer_least_direct_gap_eV": 3.59, "layer_valence_top_at": "K", "layer_conduction_bottom_at": "M", "layer_band_gap_hse06_eV": 3.87, "layer_band_gap_with_spin_orbit_eV": 3.08, "layer_ionisation_energy_eV": 4.75, "layer_electron_affinity_eV": 1.46, "layer_magnetic_order": "none", "layer_thickness_between_outermost_nuclei_Å": 6.23, "layer_strain_when_freed_percent": -0.2, "layer_spacing_in_the_crystal_Å": 9.81, "shortest_contact_between_layers_Å": 3.63}, "ground_state": {"method": "r²SCAN+rVV10", "program": "dft", "energy_above_hull_meV_per_atom": 72, "magnetic_order": "none"}, "notes_on_the_results": {"notes": ["By an estimate from runs of rigid layers, the crystal would gain 1.5 meV/Å² by sliding its layers to another stacking.", "Where the edges lie is less sure than the gap, since other valleys may come close.", "In HSE06, by the DFT code, at the same positions and without spin–orbit coupling, the layer's gap is 3.87 eV, indirect by 0.46 eV. The crystal's gap in HSE06 is 3.19 eV.", "In the DFT code's r²SCAN+rVV10, the layer's gap is 3.08 eV with spin–orbit coupling and 3.29 eV without.", "The shortest contact between the crystal's layers is Bi–O, which may be partly a chemical bond, unlike those in the van der Waals crystals of our tests.", "The remaining notes are on the crystal's structure and ground state.", "The crystal lies 72 meV per atom above another structure of this formula, one from the Materials Project in space group C2/m."]}, "run_times": {"this_property": ["r²SCAN+rVV10 single point, 20 runs (7 atoms): from 5 s to 11 s (both of those: 108 k-points) on 4 vCPUs (AMD EPYC), summing to 2.8 min.", "r²SCAN+rVV10 relaxation in a fixed cell, 3 runs (7 atoms, 36 k-points, cell with vacuum): from 10 s to 11 s (both of those: 5 steps) on 4 vCPUs (AMD EPYC), summing to 31 s.", "r²SCAN+rVV10 single point with band energies, 6 runs (7 atoms, 36 k-points, cell with vacuum): from 9 s (bands at 21 k-points) to 14 s (bands at 43 k-points) on 4 vCPUs (AMD EPYC), summing to 66 s.", "HSE06 single point with band energies, 2 runs (7 atoms): 12 s (25 k-points, bands at 3 k-points, cell with vacuum) and 12 s (100 k-points, bands at 2 k-points) on 16 vCPUs (AMD EPYC).", "r²SCAN+rVV10+SOC single point with band energies, 2 runs (7 atoms, 25 k-points, cell with vacuum): 6 s (bands at 11 k-points) and 29 s (with a search for the band edges over many further k-points) on 16 vCPUs (AMD EPYC).", "Together these used 33 vCPU-minutes."]}}